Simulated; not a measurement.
{"formula": "NaNiPO4", "space_group": "Pnma", "property": "electronic permittivity and Born charges", "method": {"name": "HSE06 perturbation theory, with the ions held, on the structure from r²SCAN+U (U = 2.4 eV on Ni), in its magnetic order", "program": "dft", "known_error": "In our tests of HSE06 on 15 magnetic insulators, beside four in which it gave no value or didn't finish, the electronic permittivity was typically 6% from the measured one, and no crystal's mean error was much over 10%, except in two compounds of Eu, whose values were 20 and 51% too high."}, "notes": ["The indices and the reflectance, at normal incidence, hold well below the gap and above the vibrations, and the polarisability is by Clausius and Mossotti's relation. A single permittivity is a mean over directions, and the single index and the reflectance follow from the mean electronic permittivity. The principal indices are listed lowest first, and the birefringence is their spread.", "Tensors have x along a and y in the plane of a and b, and a Born tensor is that of the atom at its site's listed position, with a row for each direction of the field. An element's sites are numbered in the structure's order.", "The structure's stability wasn't tested in HSE06.", "The remaining notes are on the crystal's structure and ground state.", "In our tests on oxides of divalent Mn or Ni, the gap in r²SCAN with a U was mostly too narrow, by up to 1.8 eV.", "r²SCAN+U can choose the wrong magnetic order, or give one to a crystal that really has none."], "structure": {"cell": {"a": 8.819, "b": 6.682, "c": 4.984}, "sites": [["Na", "4c", 0.1466, 0.25, 0.477], ["Ni", "4a", 0, 0, 0], ["P", "4c", 0.3225, 0.25, 0.9678], ["O", "4c", 0.1449, 0.25, 0.9535], ["O", "4c", 0.382, 0.25, 0.261], ["O", "8d", 0.1224, 0.5631, 0.3218]], "relaxed_in": "r²SCAN+U (U = 2.4 eV on Ni)", "starting_structure": "a calculated one from the Materials Cloud three-dimensional crystals database, as copied in the data set Massive Atomic Diversity"}, "values": {"electronic_permittivity": 2.96, "refractive_index": 1.72, "principal_refractive_indices": [1.718, 1.719, 1.723], "birefringence": 0.005, "reflectance_below_the_gap": 0.07, "electronic_polarisability_Å3_per_formula_unit": 6.92, "electronic_permittivity_tensor": [[2.95, 0, 0], [0, 2.95, 0], [0, 0, 2.97]], "born_charges_e": [{"site": "Na", "mean": 1.1, "tensor": [[1.12, 0, 0], [0, 1.07, 0], [-0.03, 0, 1.11]]}, {"site": "Ni", "mean": 2.28, "tensor": [[2.17, 0.16, 0.19], [-0.06, 2.42, -0.09], [0.12, 0.18, 2.26]]}, {"site": "P", "mean": 3.63, "tensor": [[3.82, 0, 0.2], [0, 3.27, 0], [-0.16, 0, 3.78]]}, {"site": "O1", "mean": -1.81, "tensor": [[-2.75, 0, -0.07], [0, -1.54, 0], [0.14, 0, -1.14]]}, {"site": "O2", "mean": -1.8, "tensor": [[-1.48, 0, -0.65], [0, -1.45, 0], [-0.58, 0, -2.47]]}, {"site": "O3", "mean": -1.7, "tensor": [[-1.44, -0.38, -0.36], [-0.37, -1.89, -0.57], [-0.41, -0.59, -1.77]]}]}, "ground_state": {"method": "r²SCAN+U", "program": "dft", "energy_above_hull_meV_per_atom": 0, "magnetic_order": "antiferromagnetic"}, "run_times": {"this_property": ["HSE06 single point (28 atoms, 12 k-points, spin-polarised): 18 s on 16 vCPUs (AMD EPYC).", "HSE06 DFPT permittivity and Born charges with their ground state (28 atoms, 12 k-points, further k-points of its own for the field's response, spin-polarised): 5.5 min on 32 vCPUs (Intel Xeon).", "Together these used 3.0 vCPU-hours."]}}